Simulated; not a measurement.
{"property": "capture of carriers at a defect's level", "host": "Hf₀.₅Zr₀.₅O₂ in hafnia's polar orthorhombic form, with Hf and Zr in alternate (001) planes", "formula": "HfZrO4", "space_group": "Pc", "defect": "C on a site of O next to Y on a site of Hf", "symbol": "C_O–Y_Hf", "level": "(+2/+1)", "lies_on": "site 1 of O's 4 kinds (1 Hf and 2 Zr at a mean 2.11 Å in the crystal)", "method": "Every value is calculated by DFT, and not measured, in our plane-wave PAW DFT code. Each is under its method's name: the screened hybrid HSE06; DD-r²SCAN, which is r²SCAN with a share of 1/ε∞ = 0.205 of unscreened exact exchange; the middle-range hybrid HISS; or plain r²SCAN, whose gap is too narrow. The cell has 144 sites, on r²SCAN's lattice, with one mean-value k-point and smooth cutoffs centred on 510 eV (HSE06 and HISS) and 540 eV (DD-r²SCAN and r²SCAN). Each charge's start came from a search of many sites, shapes and spins in r²SCAN and HSE06, on an earlier build. HSE06 relaxed those starts. To find two states that a downhill path joins, one charge's structure is then given the other charge and relaxed. Each method relaxed both states at those spins, and followed each along the line through the minima, with closed shells kept unpolarised. Lower electronic states were searched for at both minima's structures, and not at the other points. The points take a looser SCF tolerance than the default, which moved a test's energy by under 0.2 meV. Where the carrier leaves its orbital on the defect, the difference of the two curves is extended as a straight line. Levels have Kumagai and Oba's correction (Phys. Rev. B 89, 195205), and count from that method's own band edges. The ions beyond the cell are added, as a second vibration that a point charge displaces, to the relaxation energies, Huang–Rhys factors, light, barriers and cross-sections. Cross-sections follow Alkauskas, Yan and Van de Walle (Phys. Rev. B 90, 075202), on each method's anharmonic curves. All take HSE06's electron–phonon coupling with the bands within 26 meV of the edge, uncorrected for the cell's charge, and a point charge's Sommerfeld factor at HSE06's harmonic mean mass. That analysis is by our own code. There is no spin–orbit coupling, dispersion term, vibrational entropy or narrowing of the gap by vibrations.", "lab_check": {"result": "This kind missed most of the marks that were set before it was compared with measurements. Only its levels passed. The figures are HSE06's, mostly for Si, Ge and GaN, and no gate oxide or silicon nitride was checked.", "levels": "Passed in HSE06 and DD-r²SCAN, and missed in the other two. 55 of 57 were found, and missed by 0.13 eV on average (10% of the gap), and by up to 0.67. DD-r²SCAN's missed by 0.13, HISS's by 0.18 and r²SCAN's by 0.28. Differences within a host missed by 0.14 eV, which is 90% of their mean size, though those over 0.2 eV had the right sign in 93% of pairs. The only three in oxides (Ga₂O₃ and ZnO) were all about 0.4 eV too shallow (34 to 71% of their depth). HSE06's gaps of GaN and AlN are 8% too narrow, and the other hybrids' 5 to 16% too wide. Oxides' gaps may be further off.", "relaxation_energies": "Missed. 20 were too large by 0.17 eV on average (53% of the measured mean), as an offset and not a factor, and the other hybrids' were larger still. In GaN about 0.07 eV of that comes from how the measured ones are defined. Changes within a host were good to 28%, and those over 0.1 eV had the right sign in 96% of pairs. Ten phonon energies were 37% too low, largely as they leave out the ions beyond the cell.", "light": "Missed. All 16 energies were too low, by 0.45 eV on average (17%; DD-r²SCAN's missed by 12% and HISS's by 11%) and by up to 1.3 in ZnO, though changes over 0.2 eV within a host all had the right sign. Ten widths in GaN were within 11% on average, but their order was unreliable.", "cross_sections": "Missed badly. 30 of 44 got a value. The 16 that release under three times their relaxation energy were off by a median factor of 10, and by up to 10⁵. The other 14 were off by a median factor of about 6,000, and by up to 10¹⁰ or more, nearly all too low, as were all 7 at attractive centres.", "barriers": "Missed. The cross-sections' own had a value for only 11, which missed by 0.02 eV on average, or as much as their size. Of the 16 classical barriers on the curves, 8 were under 0.1 eV, and the rest were 0.12 to 2.3 eV. So a high barrier or a small cross-section here doesn't show that the real capture is slow."}, "known_error": "A random sample, of 69 levels of 25 defects, was repeated in HSE06 in a cell about twice as large, at one k-point. In gaps over 2 eV the levels moved by 0.3% of the gap on average, the relaxation energies by 1.5% of their mean and the barriers by 5% of theirs. In narrower gaps those were 1.3%, 7% and 27%, the last mostly in a few cases. Cross-sections typically moved under twofold, but at worst by over 10⁵ (in Ge). By the later, fuller set of those repeats, about one in nine distances between the minima, and one in seven Huang–Rhys factors, moved by 10% or more. Searching 26 crossings in all coordinates changed their barriers by about 20% of their mean, and lowered 5 by over 0.1 eV. In a small cell, VASP's HSE06 repeated 172 sums of the two relaxation energies to 0.3% of their mean in the wider gaps, and to 0.5% in the narrower. In one more it ended in another electronic state, and was 55% higher. A barrier that rests on an extended curve is rough. Searching 61 defects again, with three times the random moves, found a lower state at 7 of their 183 stable charges (4%).", "definitions": "Q is the mass-weighted distance along the straight line from the higher charge's minimum (x = 0) to the lower's (x = 1). A charge's relaxation energy is its energy at the other's structure above its own minimum. Its phonon energy is from the cell's curvature along Q about that minimum, and its Huang–Rhys factor counts the phonons in its relaxation. A barrier on the curves is the least classical energy at which the two states meet, with the carrier at its band's edge. Tunnelling or a crossing off the line can make a real activation energy far lower, and a repulsive centre's field adds to it. Marcus's is (released − λ)²/4λ, for the mean relaxation energy λ, where the two are within twofold. A capture is inverted if it releases more than the final charge's relaxation energy. Light's energies are vertical ones, between the level and that band's edge. They're given where they lie in the gap and both charges keep the carrier on the defect, and don't show that it glows. A width is at half height, for a Gaussian. It takes one vibration along the line for all those in the cell, and so is narrower than they would give wherever soft and stiff ones both take part. A cross-section is for direct capture by many phonons alone, into one final structure, and is the coefficient over √(3kT/m), with the density-of-states mass. It leaves out capture through excited or hydrogen-like states, other vibrations, Auger capture and light, so a real one can be far larger. The carrier is taken to be in its band, though many oxides trap holes by themselves. A host's atom between the sites, with an empty site beside it, has sometimes just swung aside by about 1 Å, with its bonds whole. A small v is a vacancy.", "notes_with_values_in_HSE06_unless_they_name_another_method": ["In this host HSE06 traps a hole with no defect, about 0.35 eV from its band's edge. So a defect binds one only by as much as its level is deeper than that.", "Some of these results are doubtful; see the notes after them."], "band_gap_eV": {"HSE06": 5.62, "DD-r²SCAN": 6.33, "HISS": 6.49, "r²SCAN": 4.47}, "level_above_valence_band_eV": {"HSE06": 2.77, "DD-r²SCAN": 3.16, "HISS": 3.37, "r²SCAN": 1.99}, "distance_between_the_minima_u½Å": {"HSE06": 1.8, "DD-r²SCAN": 1.79, "HISS": 1.82, "r²SCAN": 1.73}, "longest_move_of_an_atom_Å": {"HSE06": 0.14, "DD-r²SCAN": 0.15, "HISS": 0.14, "r²SCAN": 0.15}, "part_of_each_relaxation_energy_from_ions_beyond_the_cell_eV": 0.29, "states": [{"charge": 2, "net_spin_μB": 1, "structure_in_HSE06": "One C lies between the sites, with 2 O at 1.39 Å and 2 Zr at 2.23 to 2.29 Å. One Y lies on a 7-fold site of Hf, with 7 O at 2.14 to 3.00 Å. A 3-fold site of O is empty, 1.37 Å from the C and 2.22 Å from the Y. Those two atoms are 3.50 Å apart.", "relaxation_energy_eV": {"HSE06": 1.1, "DD-r²SCAN": 1.14, "HISS": 1.2, "r²SCAN": 1.03}, "phonon_energy_meV": {"HSE06": 46, "DD-r²SCAN": 47, "HISS": 48, "r²SCAN": 46}, "Huang_Rhys_factor": {"HSE06": 21.0, "DD-r²SCAN": 21.0, "HISS": 22.0, "r²SCAN": 20.0}}, {"charge": 1, "net_spin_μB": 0, "structure_in_HSE06": "One C lies between the sites, with 2 O at 1.48 Å and 2 Zr at 2.11 to 2.24 Å. One Y lies on a 7-fold site of Hf, with 7 O at 2.15 to 3.00 Å. A 3-fold site of O is empty, 1.24 Å from the C and 2.18 Å from the Y. Those two atoms are 3.33 Å apart.", "relaxation_energy_eV": {"HSE06": 1.05, "DD-r²SCAN": 1.08, "HISS": 1.15, "r²SCAN": 0.98}, "phonon_energy_meV": {"HSE06": 45, "DD-r²SCAN": 46, "HISS": 47, "r²SCAN": 44}, "Huang_Rhys_factor": {"HSE06": 21.0, "DD-r²SCAN": 21.0, "HISS": 22.0, "r²SCAN": 19.0}}], "electron_capture": {"reaction": "C_O–Y_Hf(+2) + e⁻ → C_O–Y_Hf(+1)", "centre": "attractive", "energy_released_eV": {"HSE06": 2.85, "DD-r²SCAN": 3.17, "HISS": 3.12, "r²SCAN": 2.48}, "Marcus's_barrier_eV": {"HSE06": 0.73, "DD-r²SCAN": 0.96, "HISS": 0.81, "r²SCAN": 0.54}, "emitted_light_eV": {"HSE06": 1.8, "DD-r²SCAN": 2.09, "HISS": 1.98, "r²SCAN": 1.5}, "its_width_at_0_K_eV": {"HSE06": 0.56, "DD-r²SCAN": 0.57, "HISS": 0.58, "r²SCAN": 0.54}, "absorbed_light_that_frees_the_carrier_eV": {"HSE06": 3.95, "DD-r²SCAN": 4.3, "HISS": 4.32, "r²SCAN": 3.5}, "doubts_on_the_cross_section": "With the coupling at C_O–Y_Hf(+2) instead, HSE06 gives 3.7e-21 cm². An attractive centre often captures much faster through its hydrogen-like states.", "direct_multiphonon_cross_section_at_300_K_cm²": {"HSE06": 6.1e-20, "DD-r²SCAN": 5.9e-22, "HISS": 9.9e-21, "r²SCAN": 3e-18}, "its_range_among_the_hybrids_in_decades": 2.0, "in_HSE06": {"coupling_eV_per_u½Å": 0.077, "coupling_taken_at": "C_O–Y_Hf(+1)", "Sommerfeld_factor_at_300_K": 18.0, "coefficient_at_300_K_cm³_per_s": 5.3e-13, "cross_section_cm²": {"150 K": 1.9e-20, "450 K": 3.9e-19}, "its_activation_energy_near_300_K_eV": 0.09}}, "hole_capture": {"reaction": "C_O–Y_Hf(+1) + h⁺ → C_O–Y_Hf(+2)", "centre": "repulsive", "energy_released_eV": {"HSE06": 2.77, "DD-r²SCAN": 3.16, "HISS": 3.37, "r²SCAN": 1.99}, "barrier_rests_on_an_extended_curve_in": "r²SCAN", "Marcus's_barrier_eV": {"HSE06": 0.66, "DD-r²SCAN": 0.95, "HISS": 1.03, "r²SCAN": 0.24}, "emitted_light_eV": {"HSE06": 1.67, "DD-r²SCAN": 2.03, "HISS": 2.17, "r²SCAN": 0.96}, "its_width_at_0_K_eV": {"HSE06": 0.58, "DD-r²SCAN": 0.59, "HISS": 0.61, "r²SCAN": 0.56}, "absorbed_light_that_frees_the_carrier_eV": {"HSE06": 3.82, "DD-r²SCAN": 4.25, "HISS": 4.52, "r²SCAN": 2.97}, "doubts_on_the_cross_section": "With the coupling at C_O–Y_Hf(+1) instead, HSE06 gives 1.8e-22 cm².", "direct_multiphonon_cross_section_at_300_K_cm²": {"HSE06": 2.6e-21, "DD-r²SCAN": 1.6e-23, "HISS": 3.5e-24, "r²SCAN": 7.6e-18}, "its_range_among_the_hybrids_in_decades": 2.9, "in_HSE06": {"coupling_eV_per_u½Å": 0.082, "coupling_taken_at": "C_O–Y_Hf(+2)", "Sommerfeld_factor_at_300_K": 0.016, "coefficient_at_300_K_cm³_per_s": 1.9e-14, "cross_section_cm²": {"150 K": 1.3e-22, "450 K": 3.4e-20}, "its_activation_energy_near_300_K_eV": 0.15}}, "agreement_between_methods": {"the_level_lies": {"in the gap's lower half": "HSE06, DD-r²SCAN and r²SCAN", "in the gap's upper half": "HISS"}, "the_lower_barrier_on_the_curves_is": {"the hole's": "HSE06, DD-r²SCAN and r²SCAN", "neither, within 0.05 eV or both too high": "HISS"}, "the_electron's_capture_is": {"inverted": "HSE06, DD-r²SCAN, HISS and r²SCAN"}, "the_hole's_capture_is": {"inverted": "HSE06, DD-r²SCAN, HISS and r²SCAN"}, "range_of_λ_among_the_hybrids_as_percent_of_its_mean": 8}, "atoms_in_HSE06": {"orbital_that_takes_the_carrier": "By Löwdin's projections at x = 0.5 and one k-point, which can make like atoms differ, it has 41% on C1 (mostly p), 18% on Zr1 (mostly d), 8% on Zr2 (mostly d), 8% on O2 (mostly p) and 7% on O1 (mostly p), and 2% on the half of the atoms that is furthest from the defect.", "bonds_and_near_distances_that_change_most_Å_from_+2_to_+1": ["Zr1–C1 2.234 → 2.107", "O11–Zr1 3.008 → 3.116", "O1–C1 1.389 → 1.483", "O2–C1 1.389 → 1.480", "Zr3–O2 2.676 → 2.594", "O1–Hf2 2.438 → 2.362"], "columns": "atom | place at x = 0, in Å from the defect's middle | move to x = 1, in Å | moments at x = 0 and 1, in μB | Bader charges likewise", "nearest_atoms": ["C1 | 0.81 0.70 1.20 | -0.07 -0.10 -0.07 | 0.40 0.00 | 0.52 -0.04", "Y1 | -0.71 -0.86 -1.54 | 0.02 0.01 0.04 | 0.02 0.00 | 2.27 2.27", "O3 | -1.53 0.97 -2.28 | 0.00 -0.01 0.01 | 0.00 0.00 | -1.37 -1.38", "O4 | -2.04 -1.90 -0.13 | -0.01 -0.01 0.00 | 0.00 0.00 | -1.39 -1.39", "Zr1 | 1.82 -1.28 1.03 | -0.03 0.07 0.00 | 0.16 0.00 | 2.59 2.51", "Zr2 | -1.05 2.03 1.12 | 0.04 -0.03 0.00 | 0.06 0.00 | 2.66 2.63", "O5 | 1.15 0.20 -2.21 | 0.00 0.00 -0.01 | 0.00 0.00 | -1.38 -1.38", "O6 | -2.27 -1.91 -2.77 | 0.00 0.00 0.01 | 0.00 0.00 | -1.38 -1.39", "O7 | 0.50 -2.29 -2.81 | 0.00 0.01 0.00 | 0.00 0.00 | -1.39 -1.39", "O8 | 0.60 -2.26 -0.22 | 0.00 -0.04 0.00 | 0.01 0.00 | -1.38 -1.39", "O9 | -2.50 0.77 0.24 | -0.02 0.00 0.00 | 0.01 0.00 | -1.39 -1.40", "O10 | 0.41 2.93 2.39 | -0.01 0.02 0.00 | 0.02 0.00 | -1.38 -1.38", "Hf1 | 2.06 1.98 3.65 | -0.03 -0.03 -0.04 | 0.02 0.00 | 2.79 2.79", "Hf2 | -0.70 -0.88 3.61 | 0.03 0.01 -0.02 | 0.01 0.00 | 2.79 2.79", "Zr3 | 4.37 1.88 1.15 | -0.03 -0.01 -0.01 | 0.01 0.00 | 2.73 2.73", "O11 | 2.51 -4.14 0.38 | 0.02 -0.03 -0.02 | 0.00 0.00 | -1.37 -1.37"]}, "curves_in_HSE06": {"columns": "x | Q in u½Å | the cell's energy in eV above its own minimum, of C_O–Y_Hf(+2) | of C_O–Y_Hf(+1). Brackets mark a point that the curve leaves out, as one charge's electrons are changing their state there or before it, and a dash one that wasn't obtained.", "points": ["-1.83 | -3.28 | 2.575 | (5.336)", "-1.32 | -2.37 | 1.388 | 3.831", "-0.86 | -1.54 | 0.595 | 2.543", "-0.41 | -0.74 | 0.139 | 1.507", "0.00 | 0.00 | 0.000 | 0.767", "0.25 | 0.45 | 0.052 | 0.434", "0.50 | 0.90 | 0.206 | 0.194", "0.75 | 1.35 | 0.462 | 0.049", "1.00 | 1.80 | 0.817 | 0.000", "1.42 | 2.56 | 1.638 | 0.141", "1.87 | 3.37 | 2.788 | 0.600", "2.34 | 4.20 | 4.216 | 1.398", "2.83 | 5.08 | (5.557) | 2.595"]}, "host_crystal": {"primitive_cell_Å": ["0.0000 5.0511 0.0000", "-0.0077 0.0000 5.0781", "5.2654 0.0000 -0.0080"], "supercell_matrix": [[-2, 1, -1], [1, -2, -1], [-1, -2, 1]], "nearest_image_Å": 12.5, "means_over_directions_in_r²SCAN": {"optical_permittivity": 4.88, "static_permittivity": 23.6, "mean_longitudinal_optical_phonon_meV": 83}, "masses_of_one_band_and_valley_in_HSE06": {"electron": {"density_of_states": 1.8, "harmonic_mean": 1.8}, "hole": {"density_of_states": 2.5, "harmonic_mean": 1.7}}}, "notes_on_the_results": {"notes_with_values_in_HSE06_unless_they_name_another_method": ["This C_O–Y_Hf(+2) lies 0.17 eV above the lowest that was found at that charge, which lies on site 4 of O's 4 kinds (2 Hf and 2 Zr at a mean 2.19 Å in the crystal). The level between the two charges' lowest states, which needs a change of site, is at 2.94 eV from the valence band's edge.", "In C_O–Y_Hf(+2), C has left its site.", "C_O–Y_Hf(+2) is never the lowest charge (a negative U), by at least 0.04 eV: +3 and +1 are equal at 2.98 eV from the valence band's edge, though their lowest states and its own aren't all on one kind of site.", "In C_O–Y_Hf(+1), C has left its site."]}, "run_times": ["HSE06 relaxation and search for lower electronic states in our DFT code, 4 runs (144 atoms): 29 to 42 s each on one H100.", "HSE06 in our DFT code: both charges' relaxations, the points of both curves, and the searches for lower electronic states (144 atoms): 234 s on one H100.", "HSE06 relaxation of the perfect supercell, and band edges in the primitive cell, in our DFT code (144 atoms): 24 s on one H200.", "HSE06 electron–phonon couplings with the band edges in our DFT code (144 atoms): 149 s on one H100.", "DD-r²SCAN in our DFT code: both charges' relaxations, the points of both curves, and the searches for lower electronic states (144 atoms): 287 s on one H100.", "DD-r²SCAN relaxation of the perfect supercell, and band edges in the primitive cell, in our DFT code (144 atoms): 24 s on one H200.", "HISS in our DFT code: both charges' relaxations, the points of both curves, and the searches for lower electronic states (144 atoms): 289 s on one H100.", "HISS relaxation of the perfect supercell, and band edges in the primitive cell, in our DFT code (144 atoms): 34 s on one H200.", "r²SCAN in our DFT code: both charges' relaxations, the points of both curves, and the searches for lower electronic states (144 atoms): 1,038 s on 32 vCPUs (Intel Xeon 6975P-C).", "r²SCAN relaxation of the perfect supercell, and band edges in the primitive cell, in our DFT code (144 atoms): 17 s on 32 vCPUs (AMD EPYC)."]}